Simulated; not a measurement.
{"formula": "ZnAlON", "space_group": "Pca2_1", "property": "electric field gradients and quadrupole couplings", "method": {"name": "r²SCAN", "program": "dft", "known_error": "In our tests on 74 crystals, 83 quadrupole couplings of various elements lay typically 10% from the measured ones, and within 25% four times in five, though small ones can be far off."}, "notes": ["The gradients are for atoms at rest. Vzz is the tensor's principal value of largest size. A coupling is the size of eQVzz/h, for the isotope's tabulated quadrupole moment Q (Stone, IAEA, INDC(NDS)-0833, 2021).", "The remaining notes are on the crystal's structure and ground state.", "The gap in r²SCAN is typically 20 to 30% too narrow, by our tests."], "structure": {"cell": {"a": 5.38, "b": 7.073, "c": 5.049}, "sites": [["Zn", "4a", 0.1588, 0.0651, 0], ["Al", "4a", 0.0774, 0.6168, 0.1065], ["O", "4a", 0.1296, 0.5533, 0.7621], ["N", "4a", 0.0265, 0.1465, 0.6612]], "relaxed_in": "r²SCAN", "starting_structure": "a calculated one from the Open Quantum Materials Database"}, "values": {"sites": {"Zn": {"Vzz_1e21_V_per_m2": 19.8, "asymmetry": 0.08, "isotope": "67Zn", "quadrupole_coupling_size_MHz": 58.3, "highest_NQR_line_MHz": 17.5}, "Al": {"Vzz_1e21_V_per_m2": -3.88, "asymmetry": 0.26, "Vzz_axis": "towards a neighbouring N", "isotope": "27Al", "quadrupole_coupling_size_MHz": 13.7, "highest_NQR_line_MHz": 4.07}, "O": {"Vzz_1e21_V_per_m2": -5.15, "asymmetry": 0.15, "isotope": "17O", "quadrupole_coupling_size_MHz": 3.19, "highest_NQR_line_MHz": 0.953}, "N": {"Vzz_1e21_V_per_m2": -1.24, "asymmetry": 0.48, "isotope": "14N", "quadrupole_coupling_size_MHz": 0.614, "highest_NQR_line_MHz": 0.534}}}, "ground_state": {"method": "r²SCAN", "program": "dft", "energy_above_hull_meV_per_atom": 65, "magnetic_order": "none"}, "notes_on_the_results": {"notes": ["By Löwdin's projections, Al's p orbital along the axis of Vzz holds 0.47 electrons, and the two across it 0.41 each on average. These counts move charge from anions to cations, so they compare only between sites with like neighbours, and to about 0.03 electron. In our tests an imbalance of under 0.2 electron followed the gradient poorly.", "The remaining notes are on the crystal's structure and ground state.", "The crystal lies 65 meV per atom above another structure of this formula, one from OQMD in space group Pmc2_1."]}, "run_times": {"this_property": ["r²SCAN single point with electric field gradients (16 atoms, 200 k-points): 18 s on 4 vCPUs (AMD EPYC).", "r²SCAN single point (16 atoms, 200 k-points): 25 s on 4 vCPUs (AMD EPYC).", "Together these used 2.9 vCPU-minutes."]}}